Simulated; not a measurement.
{"formula": "AgMg2InTe4", "space_group": "I-42m", "property": "surface energy and band edges", "of": {"face": "(1 0 1)", "termination": "half a plane of Ag, with Te at 0.71 Å beneath it as cut"}, "method": {"name": "r²SCAN+rVV10 on a slab, with HSE06 for the band edges that are marked so", "program": "dft", "known_error": "In our tests on ten faces, ionisation energies were on average 0.4 eV off in HSE06 and 0.8 in r²SCAN, and up to 1.1 and 1.7 too low (MgO), and seven faces' affinities 0.3 and 0.4 eV off on average, and up to 0.9 and 1.2; the surface energy is untested."}, "notes": ["The band edges are the crystal's own, and leave out the face's states in the gap.", "The cut leaves half of one plane on each side, and a face that ends in a whole plane can have very different values.", "The cut breaks 4.3 Ag–Te (2.79 Å) and 4.3 Mg–Te (2.78 Å) bonds per nm², for the two new faces together.", "The slab is bare and stoichiometric. A learned potential (PET-OMat) chose its cut and starting positions, from which r²SCAN+rVV10 relaxed it, with its middle held. A reconstruction may have been missed.", "The remaining notes are on the crystal's structure and ground state.", "r²SCAN+rVV10 puts Cu's and Ag's filled d levels too high, so such a compound's gap is typically 0.6 to 1.1 eV too narrow, and can close.", "With spin–orbit coupling a gap in r²SCAN+rVV10 is usually too narrow, so it needn't be nearer the real one than the gap without."], "caution": "Some of these results are doubtful; see the notes after them.", "values": {"surface_energy_J_per_m2": 0.5, "ionisation_energy_eV": 5.62, "electron_affinity_eV": 3.96, "ionisation_energy_hse06_eV": 5.87, "electron_affinity_hse06_eV": 3.82, "gap_at_face_eV": 1.41, "filled_surface_states_above_valence_top_eV": 0.24, "tensile_surface_stress_averaged_over_directions_N_per_m": 0.0, "outer_atoms_move_out_from_slab_middle_A": {"Ag": -1.14}}, "structure": {"cell": {"a": 6.484, "c": 12.718}, "sites": [["Ag", "2a", 0, 0, 0], ["Mg", "4d", 0, 0.5, 0.25], ["In", "2b", 0, 0, 0.5], ["Te", "8i", 0.2496, 0.2496, 0.1259]], "relaxed_in": "r²SCAN+rVV10", "starting_structure": "a calculated one from the Alexandria database", "slab": {"atoms": 64, "thickness_A": 23.1, "surface_cell": {"a": 6.48, "b": 14.28, "gamma": 90.0}}}, "ground_state": {"method": "r²SCAN+rVV10", "program": "dft", "energy_above_hull_meV_per_atom": 9, "magnetic_order": "none"}, "notes_on_the_results": {"notes": ["Relaxing moves Ag atoms by up to 1.3 Å, so the values are of a face that has rearranged, and may no longer end as it was cut.", "The values leave out spin–orbit coupling, which takes the crystal's gap from 1.65 to 1.43 eV, and can move both band edges."]}, "run_times": {"this_property": ["The learned potential PET-OMat, first guess at the structure, which DFT may not use (8 atoms): 10 s on 4 vCPUs (Intel Xeon).", "The learned potential PET-OMat, screening and relaxations of candidate slabs, 3 runs (at most 128 atoms): from 53 s (1 face) to 6.0 min (13 faces) on 16 vCPUs (AMD EPYC), summing to 7.9 min.", "r²SCAN+rVV10 single point, 7 runs (cell with vacuum): from 18 s (48 atoms, 2 k-points) to 82 s (64 atoms, 8 k-points) on 16 vCPUs (AMD EPYC), summing to 4.2 min.", "r²SCAN+rVV10 single point, 6 runs: from 15 s (8 atoms, 54 k-points) to 96 s (16 atoms, 16 k-points, cell with vacuum) on 4 vCPUs, summing to 5.5 min.", "r²SCAN+rVV10 relaxation in a fixed cell, 6 runs (cell with vacuum): from 11 s (16 atoms, 9 k-points, 4 steps) to 84 s (64 atoms, 6 k-points, 4 steps) on 16 vCPUs (AMD EPYC), summing to 4.8 min.", "r²SCAN+rVV10 single point with band energies, 3 runs (cell with vacuum): from 29 s (24 atoms, 16 k-points, bands at 16 k-points) to 3.4 min (64 atoms, 8 k-points, bands at 14 k-points) on 16 vCPUs (AMD EPYC), summing to 4.8 min.", "r²SCAN+rVV10 single point with band energies (8 atoms, 32 k-points, bands at 1 k-point): 11 s on 4 vCPUs (AMD EPYC).", "HSE06 single point with band energies (8 atoms, 32 k-points, bands at 1 k-point): 38 s on 16 vCPUs (Intel Xeon).", "HSE06 single point, 2 runs (4 k-points, cell with vacuum): 3.7 min (16 atoms) and 5.7 min (24 atoms) on 16 vCPUs (AMD EPYC).", "HSE06 single point (48 atoms, 2 k-points, cell with vacuum): 36 min on 32 vCPUs (AMD EPYC).", "Together these used 28 vCPU-hours.", "These runs were for 3 cuts of its faces together."]}}